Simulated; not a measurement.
{"formula": "WO3", "space_group": "P-42_1m", "property": "thermal expansion", "method": {"name": "harmonic phonons by finite displacements in r²SCAN", "program": "Our DFT code for the forces and phonopy 4.13 for the interpolation, with our own scripts for the force constants and sums", "known_error": "In our tests of r²SCAN, 11 of 136 crystals with a measured structure had an imaginary mode, and in 7 crystals whose lowest mode was at 20i to 73i cm⁻¹, VASP's lay within 9 cm⁻¹ of it."}, "notes": ["The values leave out spin–orbit coupling.", "The remaining notes are on the crystal's structure and ground state.", "The gap in r²SCAN is typically 20 to 30% too narrow, by our tests."], "caution": "Some of these results are doubtful; see the notes after them.", "structure": {"cell": {"a": 7.563, "c": 3.901}, "sites": [["W", "4e", 0.2309, 0.7309, 0.0598], ["O", "4e", 0.2438, 0.7438, 0.5093], ["O", "8f", 0.0057, 0.2509, 0.005]], "relaxed_in": "r²SCAN", "starting_structure": "a calculated one from the Materials Project"}, "values": {"mean_linear_expansion_at_300_K_1e-6_per_K": null}, "ground_state": {"method": "r²SCAN", "program": "our DFT code", "energy_above_hull_meV_per_atom": 0, "magnetic_order": "none"}, "notes_on_the_results": {"notes": ["No expansion was calculated, since the quasi-harmonic approximation needs every phonon to be real.", "There are imaginary modes at 3 of the 6 wavevectors that were calculated. The lowest calculated mode is 59i cm⁻¹ at Z. It has 99% of its kinetic energy on O, and moves the atoms mostly perpendicular to c. O moves furthest. So the crystal would distort at 0 K, unless zero-point motion prevents it. Heat can make such a structure stable, which harmonic phonons can't show."]}, "run_times": {"this_property": ["Our DFT code, r²SCAN single point (16 atoms, 96 k-points): 16 s on 4 vCPUs (Intel Xeon).", "Our DFT code, r²SCAN single point, 61 runs: from 14 s (16 atoms, 96 k-points) to 54 s (32 atoms, 48 k-points) on 16 vCPUs, summing to 37 min.", "Our DFT code, r²SCAN DFPT permittivity and Born charges with their ground state (16 atoms, 72 k-points, 360-point k-mesh for the field's response in a reduced basis): 2.9 min on 16 vCPUs (AMD EPYC).", "phonopy, phonon spectrum and thermal properties from given force constants (16 atoms): 2 s on 4 vCPUs (AMD EPYC).", "phonopy, phonon density of states from given force constants (16 atoms): 2 s on 4 vCPUs (AMD EPYC).", "Together these used 11 vCPU-hours."]}}